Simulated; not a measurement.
{"formula": "In2PoSe2", "space_group": "I4_1md", "property": "Bader charges", "method": {"name": "r²SCAN+rVV10, with Bader's analysis of the density", "program": "our DFT code", "known_error": "In our tests on over 100 crystals, our DFT code's and VASP's mean charges of an element differed by 0.01 e in the median, and by about 0.3 e at most, in perchlorates, where our DFT code's match a calculation with all the electrons."}, "notes": ["A Bader charge is not an oxidation state: in a salt it's usually smaller, and in an alloy it also counts how the atoms share the space.", "Our own script averages the atoms' charges, and gives any maximum of the density on a bond between two like atoms of a non-metal or metalloid to those atoms.", "The values leave out spin–orbit coupling.", "The remaining notes are on the crystal's structure and ground state.", "Nearly all the compounds of Po from which the hull is built are copies of like elements' compounds, so a missing competing phase is likelier than usual.", "Without spin–orbit coupling, the gap in r²SCAN+rVV10 of a compound of Pb, Bi or Po can be far wider than the real one, as it is in PbTe and Bi₂Te₃.", "With spin–orbit coupling a gap in r²SCAN+rVV10 is usually too narrow, so it needn't be nearer the real one than the gap without."], "values": {"mean_charges_e": {"In": 0.95, "Po": -0.37, "Se": -0.76}, "mean_basin_volumes_Å3": {"In": 22.2, "Po": 54.4, "Se": 35.8}}, "structure": {"cell": {"a": 7.775, "c": 11.278}, "sites": [["In", "8b", 0, 0.2285, 0], ["Po", "4a", 0, 0, 0.5835], ["Se", "8b", 0, 0.2477, 0.2299]], "relaxed_in": "r²SCAN+rVV10", "starting_structure": "a guess, made by putting other elements into another crystal's structure, with its cell estimated from like compounds, by learned potentials and a fit to DFT's volumes"}, "ground_state": {"method": "r²SCAN+rVV10", "program": "our DFT code", "energy_above_hull_meV_per_atom": 1, "magnetic_order": "none"}, "run_times": {"this_property": ["Our DFT code, r²SCAN+rVV10 single point with Bader charges (10 atoms, 5×5×5 k-mesh): 95 s on 4 vCPUs (Intel Xeon)."]}}